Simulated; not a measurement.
{"formula": "Ba2Ir2SnSi", "space_group": "P4mm", "property": "electric field gradients and quadrupole couplings", "method": {"name": "r²SCAN+rVV10", "program": "our DFT code", "known_error": "In our tests on 74 crystals, none a known magnet or with a U, 83 quadrupole couplings lay typically 10% from the measured ones, but small ones can be far off, and in four salts with nearly degenerate d orbitals Fe's Mössbauer splittings were mostly 1.6 to 3 times too large."}, "notes": ["The gradients are for atoms at rest. Vzz is the tensor's principal value of largest size. A coupling is the size of eQVzz/h, for the isotope's tabulated quadrupole moment Q (Stone, IAEA, INDC(NDS)-0833, 2021). A site's number counts its element's sites in the structure's order. The gradients are calculated with harder PAW data than usual, which can change the gradients at elements other than Ir by about a tenth.", "Spin–orbit coupling is left out, which can move the gradients at and beside Ir and Sn. In our tests it moved some heavy elements' by next to nothing, and Bi's in Bi₂Se₃ by over half.", "The gradient at Ir is less sure than the known error says. In our repeats of gradients over 0.3 × 10²¹ V/m² that passed our other checks, our DFT code's and VASP's sizes differed by over a quarter at 17 of 48 sites of Ni and 12 of 44 of Ir, against 4% of all others.", "The gradients are those of the magnetic state, whose order, uneven filling of the orbitals or slight distortion can give a site a gradient or an asymmetry that the structure's symmetry forbids. Where it makes a site's atoms differ, the largest is given. An NQR line leaves out the hyperfine field of that order, which would split it.", "The remaining notes are on the crystal's structure and ground state.", "r²SCAN+rVV10 can give a metal moments that are too large, or that the real one lacks, and can choose the wrong order."], "caution": "Some of these results are doubtful; see the notes after them.", "values": {"sites": {"Ba1": {"Vzz_1e21_V_per_m2": -6.37, "asymmetry": 0.0, "isotope": "137Ba", "quadrupole_coupling_size_MHz": 36.3, "highest_NQR_line_MHz": 18.2}, "Ba2": {"Vzz_1e21_V_per_m2": -6.21, "asymmetry": 0.0, "isotope": "137Ba", "quadrupole_coupling_size_MHz": 35.4, "highest_NQR_line_MHz": 17.7}, "Sn": {"Vzz_1e21_V_per_m2": -5.52, "asymmetry": 0.0}, "Si": {"Vzz_1e21_V_per_m2": 1.25, "asymmetry": 0.0}}}, "structure": {"cell": {"a": 4.249, "c": 9.734}, "sites": [["Ba", "1a", 0, 0, 0], ["Ba", "1b", 0.5, 0.5, 0.4019], ["Ir", "2c", 0.5, 0, 0.7232], ["Sn", "1a", 0, 0, 0.5623], ["Si", "1b", 0.5, 0.5, 0.8321]], "relaxed_in": "r²SCAN+rVV10", "starting_structure": "a calculated one from the Open Quantum Materials Database"}, "ground_state": {"method": "r²SCAN+rVV10", "program": "our DFT code", "energy_above_hull_meV_per_atom": 115, "magnetic_order": "ferromagnetic", "kind_of_order_is_decided_in_this_method": false}, "notes_on_the_results": {"notes": ["By Löwdin's projections, Ir's d orbitals hold 8.13 electrons, and dxy + dx²−y² − (dxz + dyz)/2 − dz² is −0.20, with z along the axis of Vzz. These counts move charge from anions to cations, so they compare only between sites with like neighbours, and to about 0.03 electron. A positive imbalance makes Vzz more positive, but uneven p orbitals, which aren't counted, often outweigh it.", "At Ba1, Ba2, Sn and Si, a coarser mesh of k-points may change the gradient by up to a quarter, or by 0.04 × 10²¹ V/m² where it is small.", "The remaining notes are on the crystal's structure and ground state.", "The magnetic order is undecided, since a rougher run with opposed spins, which are slight within the atomic spheres, ended near or below parallel spins and wasn't followed up."]}, "run_times": {"this_property": ["Our DFT code, r²SCAN+rVV10 single point with electric field gradients, 2 runs (6 atoms, spin-polarised, 800 eV cutoff): 2.3 min (1,152 k-points) and 4.2 min (2,250 k-points) on 16 vCPUs (AMD EPYC).", "Our DFT code, r²SCAN+rVV10 single point, 2 runs (6 atoms, 486 k-points, spin-polarised): 2.4 to 2.7 min each on 4 vCPUs (Intel Xeon).", "Together these used 2.1 vCPU-hours."]}}